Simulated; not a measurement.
{"formula": "Na3Ni3AsO8", "space_group": "P-1", "property": "band gap", "method": {"name": "HSE06, without phonons or spin–orbit coupling", "program": "dft", "known_error": "In our tests on 44 magnetic insulators of 3d metals, HSE06 missed the measured gap, mostly an edge of absorption, by 0.7 eV on average, and was usually too wide."}, "notes": ["The least direct gap is taken within one spin.", "HSE06 can hold up moments and open a false gap in a compound that is really a metal, as many with one d electron or a mixed valence are.", "Coordinates of k are in the reciprocal axes of the conventional cell.", "The remaining notes are on the crystal's structure and ground state.", "r²SCAN+U can choose the wrong magnetic order, or give one to a crystal that really has none."], "caution": "The crystal's structure or ground state is in some doubt; see the notes after the results.", "values": {"band_gap_eV": 1.62, "gap_type": "indirect", "valence_top_at": "Γ", "conduction_bottom_at": "zone-boundary point k = (0, 0.5, −0.5)", "least_direct_gap_eV": 1.76, "least_direct_gap_at": "zone-boundary point k = (0, 0.5, −0.5)", "sizes_of_the_largest_moments_within_atomic_spheres_μB": {"Ni": 1.69, "O": 0.12}}, "structure": {"cell": {"a": 5.832, "b": 5.864, "c": 6.342, "alpha": 91.05, "beta": 116.71, "gamma": 119.54}, "sites": [["Na", "1a", 0, 0, 0], ["Na", "1c", 0, 0.5, 0], ["Na", "1d", 0.5, 0, 0], ["Ni", "1b", 0, 0, 0.5], ["Ni", "1g", 0, 0.5, 0.5], ["Ni", "1h", 0.5, 0.5, 0.5], ["As", "1f", 0.5, 0, 0.5], ["O", "2i", 0.0289, 0.2606, 0.3203], ["O", "2i", 0.0675, 0.8031, 0.3083], ["O", "2i", 0.4489, 0.7482, 0.6811], ["O", "2i", 0.4903, 0.2196, 0.6972]], "relaxed_in": "r²SCAN+U (U = 2.4 eV on Ni)", "starting_structure": "a calculated one from the Alexandria database"}, "ground_state": {"method": "r²SCAN+U", "program": "dft", "energy_above_hull_meV_per_atom": 54, "band_gap_eV": 0.23, "magnetic_order": "ferromagnetic", "kind_of_order_is_decided_in_this_method": false}, "notes_on_the_results": {"notes": ["Both edges belong to the majority spin.", "The remaining notes are on the crystal's structure and ground state.", "The crystal's relaxation began in space group C2/m with 15 atoms in the primitive cell, and didn't keep that symmetry.", "The magnetic order is undecided, since an order that lay near or below parallel spins in rougher runs has no final run on this structure."]}, "run_times": {"this_property": ["HSE06 single point with band energies, 2 runs (15 atoms, 60 k-points, spin-polarised): 97 s (bands at 10 k-points) and 2.6 min (bands at 7 k-points) on 16 vCPUs (Intel Xeon)."]}}